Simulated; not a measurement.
{"formula": "La3Co4Ga2", "space_group": "C2/m", "property": "plasma frequency and Fermi velocity", "method": {"name": "r²SCAN", "program": "The DFT code and BoltzTraP2 26.3.1", "known_error": "In our tests on 28 metals, its plasma frequencies missed the measured ones by 13% in the median and were mostly too high, most of all in the magnets Fe and FeSn, at 1.7 and 2.6 times the measured."}, "notes": ["BoltzTraP2 interpolated the bands from 3289 irreducible k-points. The sums over the Fermi surface are at 300 K, without spin–orbit coupling. The plasma frequency is Drude's, unscreened. All electrons are taken to have one mean free path λ, which isn't calculated. Correlations that make electrons heavier are left out.", "These are the figures of the magnetic order that is given, and can change much with that order.", "The remaining notes are on the crystal's structure and ground state.", "r²SCAN puts the magnetic metals Cr, Fe and Co too low in energy beside many of their compounds, so one that has been made can seem unstable, most of all where that element is among its competing phases.", "r²SCAN can give a metal moments that are too large, or that the real one lacks, and can choose the wrong order."], "caution": "The crystal's structure or ground state is in some doubt; see the notes after the results.", "values": {"plasma_frequency_eV": 1.7, "rms_fermi_velocity_1e5_m_per_s": 1.93, "resistivity_times_mean_free_path_1e-16_ohm_m2": 36.3, "lowest_plasma_frequency_eV": 1.11, "highest_plasma_frequency_eV": 2.06, "resistivity_times_mean_free_path_along_best_axis_1e-16_ohm_m2": 28.3, "resistivity_times_mean_free_path_along_worst_axis_1e-16_ohm_m2": 69.0}, "structure": {"cell": {"a": 10.836, "b": 4.254, "c": 7.994, "beta": 100.94}, "sites": [["La", "2a", 0, 0, 0], ["La", "4i", 0.3706, 0, 0.6201], ["Co", "4i", 0.0738, 0, 0.6303], ["Co", "4i", 0.2334, 0, 0.9207], ["Ga", "4i", 0.3375, 0, 0.217]], "relaxed_in": "r²SCAN", "starting_structure": "a calculated one from the Alexandria database"}, "ground_state": {"method": "r²SCAN", "program": "dft", "energy_above_hull_meV_per_atom": 99, "magnetic_order": "antiferromagnetic", "kind_of_order_is_decided_in_this_method": false}, "notes_on_the_results": {"notes": ["The plasma frequency is 2.06 eV along b, 1.78 at 25° from [101] and 1.11 at 7° from [10−1], with a root mean square of 1.70. On their own k-mesh, these sums have 0.60 states per eV and atom at the Fermi level.", "The resistivity times λ is 28.3 × 10⁻¹⁶ Ω m² along b, 30.5 at 23° from the normal to the ab plane and 69.0 at 10° from [10−1], with a harmonic mean of 36.3.", "The remaining notes are on the crystal's structure and ground state.", "The magnetic order is undecided, since the lowest states are too close to rank with confidence."]}, "run_times": {"this_property": ["r²SCAN single point with band energies, 21 runs (18 atoms, 240 k-points, spin-polarised): from 3.6 min (bands at 64 k-points) to 7.5 min (bands at 320 k-points) on 16 vCPUs (AMD EPYC), summing to 2.0 h.", "BoltzTraP2, band interpolation and Boltzmann transport, 4 runs (18 atoms): from 4 s (22 bands, 182 irreducible k-points) to 12 s (22 bands, 1,224 irreducible k-points) on 4 vCPUs (AMD EPYC), summing to 25 s.", "BoltzTraP2, band interpolation and Boltzmann transport (18 atoms, 22 bands, 3,289 irreducible k-points): 63 s on 32 vCPUs (AMD EPYC).", "Together these used 33 vCPU-hours."]}}